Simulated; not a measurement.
{"material": "amorphous Sb₂₃As₁₇P₉Se₅₁", "family": "selector and phase-change alloys", "design": {"base": "Se", "second": "P", "second_percent": 9, "third": "As", "third_percent": 17, "fourth": "Sb", "fourth_percent": 23}, "nominal_atomic_percent": {"As": 17.0, "P": 9.0, "Sb": 23.0, "Se": 51.0}, "method": "One cell of this glass, which learned potentials quenched from the melt and DFT then relaxed. One cell's values scatter about the glass's. The melts were cooled under a load, which was chosen to bring six trial glasses near their measured densities. So fast a quench leaves more disorder than a real glass has, and the composition may really crystallise or unmix. VASP then calculated the cells in r²SCAN+rVV10 at one k-point, without spin. A cell counts as relaxed if no force is over 0.15 eV/Å. A learned potential proposes how the ions follow a strain or a field, and directions in which it slides are pinned. That can leave one cell's modulus a fifth too high. The moduli are Voigt's averages, an upper bound. Neighbours are counted within 0.4 Å of the sum of their covalent radii but not across four-membered rings, and their means are over the atoms. The mean bond length averages each kind of bond's median. The formation energy is from the elements' crystals and molecules, whose runs had their own cutoff and k-meshes, with no correction. The electrons' responses are plain r²SCAN's. The spectrum is of independent electrons on a finer mesh, with the empty bands raised by HSE06's shift. Tauc's line is fitted where α is 100,000 to 400,000 per cm. The index is at 1550 nm, from that spectrum alone. The index leaves out the defects' absorption, below the Tauc gap or under 0.25 eV in r²SCAN. A nearly gapless cell's index can be a fifth from the others'.", "check_against_measurements": {"summary": "Against measurements on chalcogenide films and glasses, this method's mean error, and its root-mean-square error in a change, were: density 3% low and 4% (32 cases, and 1 with no value); Young's modulus 14% low and 20% (32 cases); index 7% high and 11% (18 cases); dielectric constant κ 4% high and 24% (8 cases, and 2 with no value); Tauc gap 22% low and 29% (27 cases). Over amorphous materials of all sorts, they were 1% high and 2% for 50 bond lengths, and 1% high and 13% for 53 coordination numbers. Between like materials the Tauc gap did no better than predicting no change. There were too few cases to judge dielectric constant κ. No formation energy or thermal conductivity was compared.", "properties": {"density": {"bar": "met", "least_change_taken_as_resolved": "10%"}, "Young's modulus": {"bar": "missed, with an error in a change of 20%, against a bar of 13% and 44% for predicting no change", "least_change_taken_as_resolved": "22%"}, "refractive index": {"bar": "missed, with an error in a change of 11%, against a bar of 3.5% and 22% for predicting no change", "least_change_taken_as_resolved": "13%"}, "mean bond length": {"bar": "missed, with an error in a change of 2.7% among films, against a bar of 2% and 22% for predicting no change", "least_change_taken_as_resolved": "4%"}, "mean coordination number": {"bar": "missed, with an error in a change of 13% (15% among films), against a bar of 10% and 69% for predicting no change", "least_change_taken_as_resolved": "17%"}}, "failed": {"Tauc gap, between like materials": "an error in a change of 29%, against a bar of 9% and 24% for predicting no change"}}, "atoms_in_the_cell": {"As": 17, "P": 9, "Sb": 22, "Se": 50}, "density_g_per_cm3": 4.888, "youngs_modulus_gpa": 21.677, "mean_coordination": 2.51, "mean_bond_length_angstrom": 2.533, "formation_energy_ev_per_atom": -0.061, "bulk_modulus_gpa": 17.973, "shear_modulus_gpa": 8.344, "failures": [], "structure_from_the_learned_potential": {"cubic_cell_side_angstrom": 14.105, "positions_angstrom": {"As": [[5.104, 11.13, 0.505], [5.475, 7.004, 7.258], [3.02, 9.884, 14.064], [8.046, 1.469, 12.808], [11.58, 0.764, 5.877], [6.233, 8.245, 2.203], [2.226, 13.756, 6.418], [2.644, 0.577, 0.88], [4.709, 2.931, 3.916], [10.47, 1.834, 12.422], [11.32, 10.325, 10.08], [9.75, 0.283, 2.602], [10.608, 13.032, 4.496], [4.352, 3.608, 9.42], [3.421, 6.794, 1.526], [8.042, 9.497, 3.317], [3.252, 5.834, 7.135]], "P": [[6.512, 9.205, 0.08], [9.566, 10.318, 1.66], [2.5, 0.508, 3.236], [9.527, 10.164, 8.496], [4.781, 0.584, 3.334], [7.812, 1.113, 3.767], [13.395, 3.207, 11.776], [1.483, 3.26, 12.273], [0.144, 12.525, 6.913]], "Sb": [[8.249, 8.187, 5.731], [2.551, 11.32, 11.816], [2.066, 8.485, 4.331], [1.32, 2.923, 0.707], [8.428, 7.635, 9.62], [10.569, 3.892, 4.538], [14.092, 13.179, 13.382], [12.964, 12.794, 3.292], [7.264, 2.648, 7.054], [11.053, 7.394, 12.34], [0.225, 7.857, 11.236], [2.126, 1.976, 9.102], [6.768, 11.65, 4.192], [10.489, 4.416, 0.207], [12.146, 3.44, 8.074], [6.368, 5.336, 13.789], [6.038, 11.262, 9.162], [7.54, 3.092, 10.742], [12.0, 6.79, 6.362], [10.818, 13.347, 11.832], [3.048, 10.232, 7.914], [13.74, 8.66, 1.181]], "Se": [[3.008, 5.648, 9.501], [12.901, 4.899, 13.209], [7.997, 0.365, 5.918], [12.458, 8.322, 9.347], [2.291, 2.653, 3.982], [6.594, 1.232, 9.157], [4.592, 11.008, 2.889], [1.851, 7.9, 6.996], [11.718, 3.387, 2.3], [0.646, 11.108, 8.577], [11.421, 10.183, 2.854], [7.557, 6.278, 1.823], [6.294, 10.028, 6.237], [5.146, 7.719, 13.146], [13.577, 4.735, 6.144], [2.568, 8.968, 10.565], [4.765, 2.599, 6.303], [8.568, 12.479, 1.534], [2.767, 6.06, 3.771], [3.226, 11.744, 5.699], [13.583, 0.978, 4.619], [5.053, 12.084, 11.56], [2.13, 1.195, 11.561], [10.357, 10.181, 6.466], [8.885, 5.986, 11.837], [13.711, 8.003, 3.924], [13.438, 1.185, 0.656], [6.755, 5.58, 8.723], [1.438, 10.647, 1.621], [13.509, 9.799, 12.628], [10.402, 6.475, 4.245], [10.241, 2.109, 10.053], [4.963, 3.429, 11.686], [1.302, 6.734, 0.32], [6.323, 6.373, 5.119], [13.221, 13.8, 11.019], [10.371, 5.31, 7.889], [9.683, 9.586, 11.732], [8.046, 3.382, 3.89], [13.719, 11.143, 5.269], [5.041, 0.892, 1.081], [11.707, 12.383, 14.091], [13.81, 4.39, 9.828], [4.124, 4.574, 0.966], [7.81, 2.878, 0.598], [12.467, 13.585, 7.79], [10.919, 7.084, 0.807], [3.277, 13.793, 8.54], [6.226, 8.918, 10.192], [8.539, 12.146, 9.084]]}}, "structure_relaxed_by_dft": {"cubic_cell_side_angstrom": 14.059, "positions_angstrom": {"As": [[5.093, 11.175, 0.506], [5.325, 7.012, 7.161], [2.979, 9.932, 14.016], [8.114, 1.583, 12.746], [11.441, 0.691, 5.937], [6.142, 8.25, 2.229], [2.16, 13.71, 6.399], [2.788, 0.626, 0.788], [4.713, 2.856, 3.882], [10.554, 1.864, 12.297], [11.317, 10.311, 10.069], [9.734, 0.266, 2.619], [10.528, 12.906, 4.508], [4.36, 3.604, 9.317], [3.365, 6.733, 1.568], [8.015, 9.433, 3.325], [3.123, 5.779, 7.104]], "P": [[6.485, 9.229, 0.113], [9.486, 10.332, 1.635], [2.553, 0.356, 3.136], [9.518, 10.134, 8.475], [4.843, 0.518, 3.348], [7.801, 1.106, 3.807], [13.382, 3.287, 11.82], [1.505, 3.292, 12.3], [0.134, 12.414, 6.915]], "Sb": [[8.122, 8.107, 5.768], [2.549, 11.359, 11.729], [2.019, 8.322, 4.283], [1.399, 2.962, 0.804], [8.394, 7.657, 9.563], [10.513, 3.816, 4.596], [0.097, 13.095, 13.432], [12.942, 12.772, 3.341], [7.277, 2.627, 7.039], [11.036, 7.344, 12.305], [0.273, 7.9, 11.18], [2.135, 1.997, 9.017], [6.772, 11.625, 4.205], [10.445, 4.415, 0.208], [12.154, 3.314, 8.05], [6.357, 5.458, 13.635], [5.957, 11.323, 9.101], [7.544, 3.111, 10.606], [11.907, 6.691, 6.382], [10.903, 13.315, 11.821], [3.088, 10.146, 7.799], [13.64, 8.764, 1.169]], "Se": [[2.975, 5.641, 9.495], [12.975, 4.905, 13.31], [8.035, 0.336, 5.931], [12.441, 8.324, 9.296], [2.289, 2.477, 3.971], [6.477, 1.213, 9.116], [4.557, 11.1, 2.887], [1.742, 7.816, 6.928], [11.582, 3.309, 2.315], [0.701, 11.021, 8.563], [11.328, 10.104, 2.857], [7.458, 6.288, 1.813], [6.215, 9.959, 6.22], [5.082, 7.776, 13.114], [13.505, 4.685, 6.079], [2.634, 8.979, 10.526], [4.778, 2.505, 6.264], [8.443, 12.437, 1.603], [2.582, 5.858, 3.719], [3.211, 11.711, 5.649], [13.467, 0.973, 4.694], [5.048, 12.143, 11.519], [2.172, 1.287, 11.527], [10.245, 10.112, 6.419], [8.918, 5.865, 11.872], [13.6, 8.011, 3.844], [13.535, 1.152, 0.79], [6.726, 5.655, 8.55], [1.401, 10.753, 1.594], [13.454, 9.891, 12.496], [10.296, 6.39, 4.267], [10.263, 1.887, 9.912], [5.029, 3.469, 11.599], [1.302, 6.859, 0.235], [6.148, 6.368, 5.014], [13.316, 13.822, 11.05], [10.316, 5.139, 7.875], [9.639, 9.516, 11.703], [7.972, 3.37, 3.951], [13.669, 11.037, 5.259], [5.206, 0.839, 1.108], [11.725, 12.354, 0.048], [13.726, 4.407, 9.85], [4.128, 4.596, 0.864], [7.927, 2.999, 0.572], [12.409, 13.449, 7.835], [10.877, 7.026, 0.846], [3.237, 13.744, 8.533], [6.176, 8.931, 10.05], [8.508, 12.095, 9.031]]}}, "run_times": ["melt and quench on a learned NEP in LAMMPS, and an anneal on PET-MAD-S 1.6, 6 runs (98 to 102 atoms): 790 to 1,196 s each on 4 vCPUs (AMD EPYC, Intel Xeon).", "r²SCAN+rVV10 relaxation in VASP, 6 runs (98 to 102 atoms): 474 to 1,208 s each on 16 vCPUs (AMD EPYC).", "r²SCAN response to a field in VASP, 3 runs (98 to 102 atoms): 988 to 2,747 s each on 16 vCPUs (AMD EPYC, Intel Xeon).", "r²SCAN+rVV10 force constants in VASP, 3 runs (98 to 102 atoms): 450 to 647 s each on 16 vCPUs (AMD EPYC).", "r²SCAN+rVV10 elastic constants in VASP, 6 runs (98 to 102 atoms): 933 to 1,231 s each on 16 vCPUs (AMD EPYC).", "HSE06 levels in VASP, 4 runs (98 to 102 atoms): 139 to 234 s each on 16 vCPUs (AMD EPYC).", "r²SCAN optical spectrum in VASP, 4 runs (98 to 102 atoms): 468 to 942 s each on 16 vCPUs (AMD EPYC).", "r²SCAN response to a field in VASP, with no result: 127 s on 16 vCPUs (AMD EPYC)."]}